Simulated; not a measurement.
{"formula": "Ba5Ca4", "space_group": "I4/mmm", "property": "electric field gradients and quadrupole couplings", "method": {"name": "r²SCAN", "program": "dft", "known_error": "In our tests on 74 crystals, none a known magnet or with a U, 83 quadrupole couplings lay typically 10% from the measured ones, but small ones can be far off, and in four salts with nearly degenerate d orbitals Fe's Mössbauer splittings were mostly 1.6 to 3 times too large."}, "notes": ["The gradients are for atoms at rest. Vzz is the tensor's principal value of largest size. A coupling is the size of eQVzz/h, for the isotope's tabulated quadrupole moment Q (Stone, IAEA, INDC(NDS)-0833, 2021). A site's number counts its element's sites in the structure's order."], "caution": "Some of these results are doubtful; see the notes after them.", "values": {"sites": {"Ba1": {"Vzz_1e21_V_per_m2": 1.77, "asymmetry": 0.4, "isotope": "137Ba", "quadrupole_coupling_size_MHz": 10.1, "highest_NQR_line_MHz": 5.18}, "Ba2": {"Vzz_1e21_V_per_m2": -4.01, "asymmetry": 0.66, "Vzz_axis": "at right angles to c", "isotope": "137Ba", "quadrupole_coupling_size_MHz": 22.9, "highest_NQR_line_MHz": 12.2}, "Ca": {"Vzz_1e21_V_per_m2": -0.83, "asymmetry": 0.47, "isotope": "43Ca", "quadrupole_coupling_size_MHz": 0.82, "highest_NQR_line_MHz": 0.172}}}, "structure": {"cell": {"a": 13.184, "c": 5.769}, "sites": [["Ba", "2a", 0, 0, 0], ["Ba", "8h", 0.3312, 0.3312, 0], ["Ca", "8i", 0.3483, 0, 0]], "relaxed_in": "r²SCAN", "starting_structure": "a calculated one from the Alexandria database"}, "ground_state": {"method": "r²SCAN", "program": "dft", "energy_above_hull_meV_per_atom": 27, "magnetic_order": "antiferromagnetic"}, "notes_on_the_results": {"notes": ["At Ca, a coarser mesh of k-points may change the gradient by up to a quarter, or by 0.04 × 10²¹ V/m² where it is small.", "The gradients are those of the magnetic state, whose order, uneven filling of the orbitals or slight distortion can give a site a gradient or an asymmetry that the structure's symmetry forbids. Where it makes a site's atoms differ, the largest is given. Vzz runs from −0.83 to +0.17 at Ca. An NQR line leaves out the hyperfine field of that order, which would split it.", "The remaining notes are on the crystal's structure and ground state.", "Another structure of this formula, one from Alexandria in space group I4/mmm too but with its atoms arranged differently, lies 7 meV per atom below the crystal.", "DFT often gives a metal weak moments that the real one lacks, so this one's may not be real.", "In its magnetic order, a distortion strains the crystal by up to 0.3% and shifts atoms by up to 0.01 Å, which is averaged out in the structure that is given."]}, "run_times": {"this_property": ["r²SCAN single point with electric field gradients (18 atoms, 200 k-points, spin-polarised): 16 min on 32 vCPUs (Intel Xeon).", "r²SCAN single point with electric field gradients (18 atoms, 100 k-points, spin-polarised): 18 min on 16 vCPUs (AMD EPYC).", "Together these used 14 vCPU-hours."]}}